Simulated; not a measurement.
{"material": "amorphous Zr₀.₇Ti₀.₃O₂ on GaN", "family": "amorphous insulators on GaN and silicon carbide", "design": {"channel": "GaN", "host": "Zr", "guest": "Ti", "share": 0.3, "nitrogen": 0}, "what": "one cell of amorphous Zr₀.₇Ti₀.₃O₂", "formula": "Ti10Zr23O66", "method": "Quenched from the melt with the learned potential PET-MAD, which also gave the vibrations, and relaxed with its cell in r²SCAN (our DFT code). The gap with vibrations is from one snapshot, so its difference from the gap at rest is noisy. A gap is at Γ. It passes over one filled level for every 20 anions, and up to as many empty ones that are spread over fewer than ten atoms. The optical permittivity is from r²SCAN in VASP.", "check_against_measurements": {"summary": "Barriers for holes were compared with 18 photoemission values from three groups, mostly of simple oxides on GaN. A change of insulator within one group's values was 0.63 eV off, against 1.03 eV for predicting no change, but among the metal oxides alone it was hardly better than predicting no change. Barriers for electrons failed the same check (1.6 eV off, no better than no change), and oxynitrides, the interface's own dipole and the other properties are unchecked.", "properties": {"barrier for holes": {"bar": "missed, with an error in a change of 0.63 eV, where 0.5 was allowed and predicting no change gives 1.03", "least_change_taken_as_resolved": "0.65 eV"}}, "failed": {"barrier for electrons": "an error in a change of 1.63 eV, against a bar of 0.50 and 1.60 for predicting no change"}}, "known_limit": "Against 12 measured cases on GaN and SiC, ten of this method's conduction edges were within about 0.8 eV, as often high as low. MgO's was about 3 eV too low, and that of an oxide of Al and Ti 1.5 eV too high. So a change in the barrier for electrons between insulators was no better than predicting none.", "caveats": ["By our own rule, a cell is partly crystallised if its cations' strongest Bragg peak is over half a perfect crystal's. Glassy ones have 0.15 to 0.4 of it, and some lie between.", "The hybrid's gaps of these glasses can miss those of real films by about 2 eV either way. Silica's is 9.9 eV against a measured 8.9 (Afanas'ev and Stesmans, 2000), and MgO's barriers on GaN are 2.3 eV for holes and 0.1 for electrons, against a measured 1.2 and 2.8 (Supardan and colleagues, 2019)."], "quench_ps": 13.8, "partly_crystallised": false, "density_g_cm3": 4.804, "optical_permittivity_zz": 4.806, "gap_ev": {"r2scan": 3.47, "hse06": 4.739, "dielectric_dependent_pbe0": 5.089, "dielectric_dependent_pbe0_with_vibrations": 4.566}, "cations": {"Ti": {"anions_around": 5.8, "median_bond_angstrom": 1.944}, "Zr": {"anions_around": 6.652, "median_bond_angstrom": 2.143}}, "largest_force_left_ev_angstrom": 0.049, "structure_from_learned_potential": {"lattice_angstrom": [[10.885, 0.0, 0.0], [0.0, 10.885, 0.0], [0.0, 0.0, 10.885]], "sites_fractional": [["Ti", 0.6959, 0.3243, 0.6399], ["O", 0.8565, 0.858, 0.5249], ["O", 0.9719, 0.1092, 0.8488], ["O", 0.4946, 0.0559, 0.1948], ["Zr", 0.1246, 0.3446, 0.3275], ["Zr", 0.222, 0.5537, 0.5395], ["Zr", 0.843, 0.2178, 0.2656], ["Zr", 0.6874, 0.7568, 0.5456], ["O", 0.2491, 0.3156, 0.1892], ["O", 0.5509, 0.3539, 0.1328], ["O", 0.0091, 0.9406, 0.6858], ["Zr", 0.9794, 0.2973, 0.6015], ["O", 0.0452, 0.4936, 0.267], ["O", 0.5787, 0.2972, 0.5246], ["O", 0.0131, 0.6662, 0.0683], ["Zr", 0.3552, 0.9111, 0.1771], ["Zr", 0.2526, 0.1489, 0.6495], ["O", 0.2725, 0.3953, 0.4314], ["Ti", 0.629, 0.0221, 0.7298], ["O", 0.7236, 0.879, 0.7207], ["O", 0.2552, 0.9553, 0.5956], ["O", 0.099, 0.3413, 0.9499], ["O", 0.95, 0.3062, 0.3986], ["O", 0.3689, 0.246, 0.764], ["O", 0.7297, 0.621, 0.4153], ["Ti", 0.4282, 0.6058, 0.7101], ["O", 0.2431, 0.5664, 0.9966], ["O", 0.5083, 0.5022, 0.3448], ["Zr", 0.314, 0.8661, 0.7478], ["Ti", 0.3871, 0.1091, 0.8956], ["Ti", 0.0565, 0.9743, 0.8922], ["O", 0.5595, 0.677, 0.6445], ["O", 0.4273, 0.4829, 0.8568], ["O", 0.4019, 0.4868, 0.5877], ["Ti", 0.258, 0.0026, 0.4249], ["Ti", 0.4506, 0.3872, 0.4451], ["O", 0.952, 0.8, 0.8632], ["Zr", 0.8175, 0.1971, 0.8884], ["O", 0.376, 0.9879, 0.0061], ["O", 0.4276, 0.7507, 0.1391], ["Zr", 0.0582, 0.9899, 0.2004], ["O", 0.4676, 0.9965, 0.7759], ["O", 0.4579, 0.2517, 0.3337], ["O", 0.4235, 0.7339, 0.8436], ["O", 0.0544, 0.4667, 0.5201], ["Zr", 0.4114, 0.6386, 0.9981], ["Zr", 0.5706, 0.3793, 0.9373], ["O", 0.3157, 0.7141, 0.6317], ["O", 0.1805, 0.8208, 0.8647], ["O", 0.6025, 0.0213, 0.5639], ["O", 0.4015, 0.9307, 0.3703], ["O", 0.9445, 0.6748, 0.3818], ["Zr", 0.246, 0.3853, 0.8372], ["O", 0.239, 0.0648, 0.2555], ["O", 0.8053, 0.1739, 0.0834], ["Zr", 0.6639, 0.0487, 0.0919], ["Zr", 0.8131, 0.5292, 0.8026], ["O", 0.1445, 0.2983, 0.7019], ["O", 0.7113, 0.0362, 0.908], ["O", 0.7241, 0.886, 0.124], ["O", 0.9225, 0.056, 0.3219], ["O", 0.9642, 0.9403, 0.0331], ["O", 0.1813, 0.8382, 0.1774], ["O", 0.8673, 0.1525, 0.5711], ["O", 0.6673, 0.8433, 0.3797], ["O", 0.2179, 0.5438, 0.746], ["Zr", 0.5324, 0.0829, 0.4023], ["O", 0.8687, 0.3256, 0.7532], ["Ti", 0.8845, 0.826, 0.7068], ["Ti", 0.7973, 0.7645, 0.3085], ["O", 0.99, 0.5394, 0.8218], ["Zr", 0.8553, 0.7738, 0.0372], ["O", 0.9394, 0.8279, 0.2264], ["Zr", 0.1018, 0.6502, 0.906], ["O", 0.5672, 0.549, 0.0398], ["O", 0.8271, 0.6669, 0.6621], ["O", 0.1116, 0.153, 0.5155], ["Zr", 0.0816, 0.6877, 0.2573], ["O", 0.1063, 0.9273, 0.3962], ["O", 0.7705, 0.6521, 0.9246], ["Zr", 0.6375, 0.5141, 0.2153], ["O", 0.6388, 0.4399, 0.7442], ["O", 0.749, 0.3771, 0.9451], ["O", 0.3622, 0.1324, 0.4973], ["O", 0.7614, 0.6574, 0.1818], ["O", 0.2345, 0.0473, 0.8112], ["O", 0.0317, 0.2225, 0.1928], ["O", 0.3129, 0.2468, 0.9874], ["Ti", 0.1463, 0.2364, 0.0628], ["O", 0.7759, 0.4056, 0.2716], ["O", 0.2045, 0.6556, 0.3925], ["Zr", 0.8865, 0.5002, 0.4054], ["O", 0.6726, 0.19, 0.7498], ["O", 0.5317, 0.1861, 0.9788], ["Zr", 0.9663, 0.0097, 0.5059], ["O", 0.8155, 0.4178, 0.5584], ["O", 0.6858, 0.127, 0.2954], ["Zr", 0.4192, 0.23, 0.1557], ["O", 0.1367, 0.0691, 0.0299]]}, "structure_after_r2scan": {"lattice_angstrom": [[10.99, 0.143, -0.204], [0.143, 10.452, -0.102], [-0.204, -0.102, 10.938]], "sites_fractional": [["Ti", 0.7032, 0.3117, 0.6365], ["O", 0.8417, 0.8793, 0.5106], ["O", 0.9674, 0.0923, 0.837], ["O", 0.493, 0.0483, 0.1971], ["Zr", 0.1189, 0.3393, 0.3443], ["Zr", 0.2284, 0.5539, 0.5496], ["Zr", 0.8384, 0.2288, 0.262], ["Zr", 0.6777, 0.7988, 0.5342], ["O", 0.2417, 0.323, 0.1986], ["O", 0.5334, 0.3694, 0.1416], ["O", 0.0267, 0.919, 0.6571], ["Zr", 0.9796, 0.3086, 0.609], ["O", 0.0354, 0.4931, 0.2748], ["O", 0.5888, 0.2664, 0.5204], ["O", 0.011, 0.658, 0.0619], ["Zr", 0.3539, 0.9019, 0.1801], ["Zr", 0.2543, 0.1491, 0.6502], ["O", 0.274, 0.3928, 0.4388], ["Ti", 0.6261, 0.0088, 0.7467], ["O", 0.7372, 0.8793, 0.7194], ["O", 0.2603, 0.9519, 0.596], ["O", 0.0977, 0.3563, 0.9548], ["O", 0.939, 0.3154, 0.4029], ["O", 0.3689, 0.2416, 0.7722], ["O", 0.7128, 0.6516, 0.3948], ["Ti", 0.4676, 0.599, 0.7065], ["O", 0.2495, 0.5578, 0.9866], ["O", 0.5097, 0.4969, 0.3649], ["Zr", 0.3151, 0.8574, 0.7504], ["Ti", 0.3799, 0.102, 0.9028], ["Ti", 0.0656, 0.9698, 0.9009], ["O", 0.5913, 0.671, 0.6405], ["O", 0.4331, 0.4816, 0.8578], ["O", 0.4083, 0.4708, 0.6015], ["Ti", 0.2679, 0.9995, 0.4253], ["Ti", 0.4527, 0.3756, 0.4532], ["O", 0.9598, 0.8013, 0.8548], ["Zr", 0.8169, 0.1877, 0.8891], ["O", 0.3754, 0.9694, 0.006], ["O", 0.4354, 0.7322, 0.153], ["Zr", 0.0588, 0.995, 0.2015], ["O", 0.4639, 0.9905, 0.7831], ["O", 0.4543, 0.2411, 0.3377], ["O", 0.4433, 0.7335, 0.8397], ["O", 0.056, 0.4698, 0.5227], ["Zr", 0.4129, 0.6408, 0.992], ["Zr", 0.5734, 0.3795, 0.9494], ["O", 0.3389, 0.7029, 0.6325], ["O", 0.1874, 0.8111, 0.8686], ["O", 0.5882, 0.9824, 0.5703], ["O", 0.4043, 0.9176, 0.3713], ["O", 0.937, 0.6894, 0.3829], ["Zr", 0.2499, 0.3894, 0.8452], ["O", 0.244, 0.0643, 0.2577], ["O", 0.803, 0.1714, 0.0823], ["Zr", 0.6575, 0.0529, 0.0982], ["Zr", 0.8022, 0.5397, 0.7722], ["O", 0.1411, 0.2952, 0.7141], ["O", 0.7051, 0.0233, 0.9134], ["O", 0.7333, 0.8877, 0.1311], ["O", 0.917, 0.0586, 0.3174], ["O", 0.9665, 0.9404, 0.0329], ["O", 0.1825, 0.8307, 0.1763], ["O", 0.8671, 0.1601, 0.5695], ["O", 0.6545, 0.8867, 0.3611], ["O", 0.2022, 0.5455, 0.7473], ["Zr", 0.5472, 0.0672, 0.3999], ["O", 0.8603, 0.3216, 0.7546], ["Ti", 0.8981, 0.8243, 0.6932], ["Ti", 0.7901, 0.7891, 0.2927], ["O", 0.9763, 0.5369, 0.8061], ["Zr", 0.8574, 0.7711, 0.0287], ["O", 0.9425, 0.8309, 0.2211], ["Zr", 0.0948, 0.6404, 0.8991], ["O", 0.5758, 0.5582, 0.0382], ["O", 0.8414, 0.6718, 0.632], ["O", 0.1101, 0.1702, 0.5104], ["Zr", 0.0769, 0.6869, 0.2638], ["O", 0.1095, 0.9323, 0.3906], ["O", 0.7654, 0.664, 0.9019], ["Zr", 0.6254, 0.5388, 0.2274], ["O", 0.6328, 0.4332, 0.7369], ["O", 0.7464, 0.3668, 0.9459], ["O", 0.3618, 0.1317, 0.5009], ["O", 0.7654, 0.6617, 0.1749], ["O", 0.2328, 0.0445, 0.8133], ["O", 0.0298, 0.2212, 0.1982], ["O", 0.3048, 0.2447, 0.994], ["Ti", 0.142, 0.2495, 0.0698], ["O", 0.7633, 0.4206, 0.2767], ["O", 0.1976, 0.6584, 0.4044], ["Zr", 0.8782, 0.5162, 0.4129], ["O", 0.6766, 0.1751, 0.7475], ["O", 0.5263, 0.1829, 0.9899], ["Zr", 0.97, 0.0144, 0.4968], ["O", 0.8091, 0.4316, 0.5672], ["O", 0.6833, 0.1385, 0.2864], ["Zr", 0.4131, 0.235, 0.1626], ["O", 0.1367, 0.0729, 0.0328]]}, "run_times": ["r²SCAN and HSE06 on the channel's crystal in our DFT code (4 atoms): 11 s on 16 vCPUs (Intel Xeon).", "melt, quench and vibrations of the glass with PET-MAD, 6 runs (99 atoms): 1,515 to 1,631 s each on 4 vCPUs (AMD EPYC).", "r²SCAN relaxation of the glass in our DFT code, 6 runs (99 atoms): 95 to 451 s each on 16 vCPUs (AMD EPYC, Intel Xeon).", "levels of the glass in our DFT code, once with HSE06 and twice with dielectric-dependent PBE0, 6 runs (99 atoms): 178 to 382 s each on 16 vCPUs (AMD EPYC, Intel Xeon).", "melt and quench of the insulator on the channel with PET-MAD, 10 runs (285 atoms): 731 to 1,541 s each on 16 vCPUs (AMD EPYC, Intel Xeon).", "r²SCAN relaxation of the stack in our DFT code, 10 runs (375 atoms): 369 to 845 s each on 16 vCPUs (AMD EPYC, Intel Xeon)."]}